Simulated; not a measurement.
{"material": "amorphous SiO₂/largely crystalline HfO₂ with an oxide layer of 75% Ti and 25% V", "family": "dipole layers between amorphous silica and largely crystalline hafnia", "design": {"dopant": "V", "codopant": "Ti", "share": 75}, "added_cations_1e14_per_cm2": {"Ti": 5.44, "V": 1.81}, "method": "Learned potentials made this structure. NEP89 quenched the two films, and PET-MAD relaxed them, and then, with every mass set to 25 u, melted the middle of the stack at 5000 K, held it at 3200 K for 4.5 ps, cooled it to 1400 K in 9 ps and then to 100 K, and relaxed it. r²SCAN at 500 eV (PAW, Γ point, dipole correction) then relaxed it for up to 12 steps, towards 0.12 eV/Å. Atoms tagged 0 stayed where the potentials put them, and those tagged 2 moved as one body. The undoped stacks' and crystalline oxides' values were calculated beforehand in the DFT code, with the same PAW files. A threshold shift is the vacuum step of a blank, which is the same stack with a layer of HfO₂, less this stack's.", "check_against_measurements": "This method missed its check: for six elements, differences between mean shifts were 0.32 V off, where 0.25 was allowed and predicting no change gives 0.44. That supports a large change's direction, and not its size. The other quantities are unchecked. Measured with Ti alone, in other stacks: about +0.25 V for 1 nm of its oxide (Maeng et al., Applied Physics Letters 96, 082905, 2010). No measured shift was compared for V.", "limits": "There is no silicon channel, gate metal or fixed charge, and the layer was put at the interface by hand. The potentials have no explicit long-range electrostatics. PET-MAD's energies favour large dipoles more than r²SCAN's do, so it probably exaggerates differences between layers. The slab's free faces can set its gap. The melt's height is fixed by an assumed volume for each oxide, which the added thickness mostly repeats.", "note": "This is one small glass. Its step scatters from glass to glass by 0.6 to 1.2 V, depending on the layer, so only the mean of many is a prediction. A state's shares are as the DFT code divides it among the atoms, and another division would give other shares.", "zero_of_the_shifts": "The blank only adds HfO₂ to HfO₂, which should shift nothing, yet its vacuum step lies 0.26 ± 0.05 V from that of the stack with no layer, for an unknown cause. So the zero of these shifts is unsure by about that much, and those from the blank were mostly more negative than the measured ones. This layer's mean shift is negative from the blank and positive from the stack with no layer, so the calculation doesn't show which way it moves a threshold.", "threshold_shift_of_all_cells_V": {"mean": -0.18, "standard_error": 0.066, "cells": 126, "mean_from_the_stack_with_no_layer": 0.095}, "r2SCAN": {"vacuum_step_hafnia_less_silica_eV": -2.462, "slab_gap_eV": 2.543, "highest_filled_state_shares": {"O": 0.93, "Si": 0.01, "Hf": 0.01, "Ti": 0.05, "V": 0.0}, "lowest_empty_state_shares": {"O": 0.27, "Si": 0.0, "Hf": 0.04, "Ti": 0.01, "V": 0.68}, "threshold_shift_V": 0.605, "largest_force_left_eV_per_angstrom": 0.053, "dopants": {"Ti": {"effective_coordination_number": 4.5, "oxygen_bond_angstrom": 1.873, "share_of_its_oxygens_on_Si": 0.17, "share_of_its_oxygens_on_Hf": 0.67}, "V": {"effective_coordination_number": 3.6, "oxygen_bond_angstrom": 1.712, "share_of_its_oxygens_on_Si": 0.0, "share_of_its_oxygens_on_Hf": 0.86}}, "Si_O_Si_bridges": 46, "oxygens_on_one_Si": 4, "O_O_bonds": 0}, "structure_from_the_learned_potentials": {"cell_angstrom": [10.5, 10.5, 29.0], "elements": "O O Si O Si O O O O O Si Si O O O O O O O Si O O Si O O O O O Si O O O O Si O Si O Si O O Si O O O Si O O O Si O Si Si Si Si Si O O O O O O O O O Si Si Si Si O Si O Si Hf O O O Hf Hf O O O O O O Hf Hf O O O O O O O O O O O O O O O Hf Hf O O Hf Hf O O Hf Hf O O O Hf O O Hf Hf Hf O Hf O O O O O Hf O O Hf Hf O Hf O O O O Hf Hf O O Hf Hf O O O Ti O O O Ti Ti O V O O O V O O O Ti Ti O O O Ti O", "tags": "0001001101111000001110110011010100000101011001001011111111001111100000001122122121212221211112212222221121111222212211221121211222112111121211121111111111111111111111111", "positions_angstrom": [[3.497, 2.172, 6.121], [4.709, 10.22, 8.448], [0.591, 2.062, 8.483], [7.448, 2.576, 9.133], [2.102, 1.363, 6.131], [1.678, 7.81, 5.023], [0.854, 2.113, 10.047], [3.126, 3.465, 10.556], [9.574, 1.588, 8.139], [8.536, 0.452, 10.335], [6.96, 4.028, 9.605], [9.477, 5.191, 11.272], [5.716, 3.978, 10.632], [1.025, 2.388, 5.466], [9.637, 4.157, 6.214], [4.038, 8.484, 5.675], [7.383, 0.137, 8.09], [5.687, 0.768, 6.281], [4.752, 8.143, 10.673], [4.247, 4.499, 11.06], [10.318, 5.932, 10.072], [10.448, 8.305, 8.756], [4.577, 1.006, 9.433], [8.173, 4.613, 10.503], [1.365, 6.654, 7.404], [8.922, 6.267, 7.835], [8.291, 7.618, 10.054], [2.337, 7.841, 9.672], [2.509, 8.99, 5.781], [9.012, 9.186, 12.082], [2.26, 10.498, 5.256], [3.156, 0.944, 10.218], [4.19, 7.248, 8.052], [8.236, 1.189, 8.958], [9.948, 6.637, 5.488], [6.011, 10.142, 7.422], [7.526, 5.428, 5.794], [3.857, 7.282, 9.646], [5.747, 3.474, 6.196], [5.108, 9.821, 12.588], [4.978, 2.168, 6.735], [5.567, 7.547, 17.195], [10.245, 4.022, 12.112], [4.911, 2.234, 8.379], [9.001, 5.64, 6.343], [6.811, 7.801, 12.246], [5.216, 6.1, 6.156], [1.629, 1.094, 7.68], [0.216, 2.593, 12.765], [0.963, 3.523, 7.843], [5.264, 8.262, 12.219], [9.497, 7.025, 9.141], [5.672, 0.787, 12.227], [2.274, 2.155, 10.836], [8.308, 7.778, 11.685], [3.92, 5.787, 10.171], [4.538, 7.371, 13.35], [1.535, 2.505, 17.03], [6.573, 4.87, 8.249], [2.074, 9.091, 7.334], [7.285, 0.809, 12.65], [5.682, 0.989, 10.611], [9.773, 1.38, 12.316], [1.751, 2.168, 12.359], [8.692, 0.272, 11.927], [6.244, 4.941, 6.642], [4.938, 7.596, 6.684], [1.471, 7.997, 8.329], [6.199, 8.6, 6.956], [1.042, 6.544, 5.805], [1.518, 5.007, 5.521], [0.704, 3.779, 6.241], [9.932, 8.969, 19.935], [9.734, 2.275, 18.582], [6.367, 6.502, 22.162], [9.867, 3.979, 21.972], [6.529, 3.842, 19.716], [8.116, 5.387, 22.454], [8.112, 9.266, 23.908], [4.465, 1.811, 16.833], [6.366, 3.978, 21.97], [7.17, 7.56, 19.268], [2.866, 6.501, 22.163], [1.195, 7.916, 20.277], [4.616, 5.388, 22.454], [1.115, 0.139, 22.44], [8.119, 6.827, 23.974], [8.255, 4.854, 20.167], [9.865, 1.258, 22.154], [1.043, 10.399, 20.227], [2.859, 0.102, 18.38], [0.312, 4.917, 18.034], [4.631, 5.158, 20.254], [4.614, 9.267, 23.912], [4.616, 6.826, 23.977], [1.386, 2.601, 19.763], [6.363, 9.23, 21.958], [4.614, 4.013, 23.923], [9.866, 6.504, 22.152], [4.614, 1.571, 23.968], [9.866, 9.233, 21.956], [6.367, 7.976, 23.544], [6.176, 9.227, 19.915], [4.515, 10.388, 20.347], [2.866, 9.228, 21.958], [7.086, 4.226, 16.323], [10.066, 3.932, 19.697], [0.284, 2.538, 14.383], [8.972, 10.411, 14.396], [1.115, 5.387, 22.453], [9.866, 7.975, 23.539], [1.117, 4.013, 23.925], [1.115, 1.57, 23.97], [8.306, 5.864, 16.592], [2.866, 7.976, 23.545], [2.865, 1.254, 22.152], [0.404, 7.463, 16.998], [2.958, 3.783, 19.886], [9.866, 2.72, 23.552], [6.366, 2.72, 23.55], [9.705, 7.177, 19.143], [0.922, 1.047, 18.375], [8.114, 4.013, 23.926], [2.944, 0.562, 14.751], [2.864, 3.977, 21.969], [1.206, 5.196, 20.313], [5.943, 0.773, 15.033], [4.614, 0.138, 22.438], [1.111, 6.826, 23.974], [6.365, 1.254, 22.156], [1.975, 4.444, 16.353], [9.542, 9.629, 16.076], [8.115, 1.571, 23.972], [2.836, 9.045, 19.808], [8.095, 10.098, 20.248], [0.395, 5.285, 15.311], [4.597, 7.899, 19.873], [1.114, 9.266, 23.91], [4.408, 6.378, 18.524], [8.116, 0.141, 22.439], [6.168, 0.1, 18.411], [4.823, 1.912, 12.993], [8.031, 1.135, 18.603], [2.866, 2.72, 23.548], [8.062, 8.407, 16.941], [7.02, 2.894, 17.853], [5.732, 4.948, 15.115], [7.663, 1.163, 14.875], [0.734, 0.237, 16.328], [9.042, 6.428, 12.258], [3.073, 4.806, 18.108], [0.893, 6.608, 18.833], [4.38, 5.731, 14.167], [8.239, 0.67, 16.592], [7.168, 7.157, 17.608], [6.209, 5.299, 18.073], [2.64, 7.442, 18.382], [2.928, 3.091, 15.093], [9.951, 6.545, 15.939], [9.808, 10.149, 18.3], [4.112, 4.765, 12.643], [3.135, 5.798, 15.464], [4.309, 1.685, 14.82], [1.559, 1.63, 15.338], [4.565, 2.607, 19.501], [9.615, 7.757, 14.866], [7.858, 2.968, 15.029], [4.521, 1.074, 18.378], [7.595, 2.254, 20.184]]}, "structure_after_r2SCAN": {"cell_angstrom": [10.5, 10.5, 29.0], "elements": "O O Si O Si O O O O O Si Si O O O O O O O Si O O Si O O O O O Si O O O O Si O Si O Si O O Si O O O Si O O O Si O Si Si Si Si Si O O O O O O O O O Si Si Si Si O Si O Si Hf O O O Hf Hf O O O O O O Hf Hf O O O O O O O O O O O O O O O Hf Hf O O Hf Hf O O Hf Hf O O O Hf O O Hf Hf Hf O Hf O O O O O Hf O O Hf Hf O Hf O O O O Hf Hf O O Hf Hf O O O Ti O O O Ti Ti O V O O O V O O O Ti Ti O O O Ti O", "tags": "0001001101111000001110110011010100000101011001001011111111001111100000001122122121212221211112212222221121111222212211221121211222112111121211121111111111111111111111111", "positions_angstrom": [[3.497, 2.172, 6.121], [4.709, 10.22, 8.448], [0.591, 2.062, 8.483], [7.461, 2.582, 9.162], [2.102, 1.363, 6.131], [1.678, 7.81, 5.023], [0.862, 2.108, 10.046], [3.1, 3.513, 10.501], [9.574, 1.588, 8.139], [8.555, 0.454, 10.334], [6.954, 4.035, 9.606], [9.463, 5.23, 11.255], [5.697, 3.98, 10.621], [1.025, 2.388, 5.466], [9.637, 4.157, 6.214], [4.038, 8.484, 5.675], [7.383, 0.137, 8.09], [5.687, 0.768, 6.281], [4.781, 8.223, 10.633], [4.233, 4.522, 11.034], [10.311, 5.948, 10.057], [10.448, 8.305, 8.756], [4.588, 1.008, 9.428], [8.144, 4.654, 10.518], [1.365, 6.654, 7.404], [8.922, 6.267, 7.835], [8.303, 7.651, 10.05], [2.342, 7.866, 9.674], [2.509, 8.99, 5.781], [9.05, 9.226, 12.097], [2.26, 10.498, 5.256], [3.184, 0.972, 10.243], [4.19, 7.248, 8.052], [8.236, 1.189, 8.958], [9.948, 6.637, 5.488], [6.011, 10.142, 7.422], [7.526, 5.428, 5.794], [3.869, 7.33, 9.641], [5.747, 3.474, 6.196], [5.135, 9.871, 12.603], [4.978, 2.168, 6.735], [5.558, 7.702, 17.084], [10.252, 4.071, 12.083], [4.911, 2.234, 8.379], [9.001, 5.64, 6.343], [6.837, 7.872, 12.229], [5.216, 6.1, 6.156], [1.629, 1.094, 7.68], [0.233, 2.656, 12.731], [0.963, 3.523, 7.843], [5.293, 8.326, 12.175], [9.492, 7.038, 9.127], [5.702, 0.826, 12.205], [2.284, 2.186, 10.818], [8.336, 7.826, 11.675], [3.945, 5.854, 10.214], [4.549, 7.402, 13.272], [1.567, 2.683, 16.983], [6.573, 4.87, 8.249], [2.074, 9.091, 7.334], [7.312, 0.868, 12.633], [5.711, 0.984, 10.591], [9.8, 1.432, 12.306], [1.772, 2.231, 12.349], [8.725, 0.31, 11.925], [6.244, 4.941, 6.642], [4.938, 7.596, 6.684], [1.471, 7.997, 8.329], [6.199, 8.6, 6.956], [1.042, 6.544, 5.805], [1.518, 5.007, 5.521], [0.704, 3.779, 6.241], [9.934, 9.173, 19.886], [9.753, 2.474, 18.518], [6.368, 6.697, 22.105], [9.868, 4.174, 21.916], [6.549, 4.027, 19.662], [8.118, 5.582, 22.398], [8.114, 9.461, 23.851], [4.514, 2.039, 16.792], [6.368, 4.173, 21.914], [7.137, 7.746, 19.186], [2.868, 6.696, 22.107], [1.198, 8.129, 20.208], [4.617, 5.583, 22.397], [1.116, 0.334, 22.383], [8.121, 7.022, 23.918], [8.259, 5.057, 20.105], [9.867, 1.454, 22.097], [1.047, 10.602, 20.179], [2.881, 0.315, 18.339], [0.302, 5.12, 17.975], [4.612, 5.378, 20.2], [4.615, 9.462, 23.855], [4.618, 7.021, 23.92], [1.397, 2.813, 19.706], [6.365, 9.425, 21.902], [4.616, 4.208, 23.866], [9.868, 6.699, 22.096], [4.616, 1.766, 23.912], [9.868, 9.428, 21.9], [6.368, 8.172, 23.488], [6.18, 9.427, 19.858], [4.524, 10.582, 20.302], [2.868, 9.423, 21.901], [7.076, 4.382, 16.268], [10.074, 4.131, 19.632], [0.294, 2.643, 14.356], [9.01, 10.541, 14.368], [1.116, 5.582, 22.396], [9.868, 8.17, 23.482], [1.118, 4.208, 23.868], [1.117, 1.766, 23.914], [8.28, 6.034, 16.526], [2.868, 8.171, 23.488], [2.867, 1.449, 22.096], [0.369, 7.672, 16.958], [2.958, 3.998, 19.832], [9.868, 2.915, 23.495], [6.367, 2.915, 23.494], [9.691, 7.373, 19.118], [0.932, 1.246, 18.327], [8.116, 4.208, 23.87], [3.012, 0.724, 14.727], [2.866, 4.172, 21.912], [1.204, 5.402, 20.257], [5.974, 0.94, 15.019], [4.616, 0.333, 22.382], [1.113, 7.021, 23.918], [6.367, 1.449, 22.099], [1.964, 4.616, 16.298], [9.579, 9.796, 16.048], [8.117, 1.766, 23.916], [2.846, 9.246, 19.744], [8.097, 10.288, 20.192], [0.375, 5.451, 15.268], [4.6, 8.113, 19.78], [1.116, 9.461, 23.854], [4.414, 6.566, 18.454], [8.117, 0.336, 22.382], [6.175, 0.311, 18.37], [4.863, 1.982, 12.941], [8.05, 1.332, 18.548], [2.867, 2.915, 23.492], [8.052, 8.589, 16.866], [7.039, 3.073, 17.82], [5.682, 5.024, 15.074], [7.692, 1.315, 14.824], [0.774, 0.404, 16.305], [9.049, 6.467, 12.252], [3.071, 4.998, 18.041], [0.887, 6.824, 18.77], [4.34, 5.79, 14.096], [8.276, 0.836, 16.546], [7.156, 7.34, 17.527], [6.192, 5.464, 18.018], [2.641, 7.639, 18.328], [2.948, 3.255, 15.043], [9.935, 6.716, 15.89], [9.822, 10.346, 18.255], [4.072, 4.754, 12.626], [3.094, 5.956, 15.388], [4.351, 1.876, 14.763], [1.607, 1.777, 15.299], [4.565, 2.81, 19.472], [9.616, 7.912, 14.808], [7.867, 3.123, 14.996], [4.533, 1.29, 18.336], [7.627, 2.45, 20.145]]}, "run_times": ["melt and quench of 2 cells with the learned potential PET-MAD, 64 runs (169 atoms): 1,965 to 6,290 s each on 4 vCPUs (AMD EPYC, Intel Xeon).", "r²SCAN relaxation, 128 runs (169 atoms): 113 to 1,026 s each on 16 vCPUs (AMD EPYC, Intel Xeon).", "HSE06 single point, 4 runs (169 atoms): 698 to 1,092 s each on 16 vCPUs (AMD EPYC, Intel Xeon)."]}